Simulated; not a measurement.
{"formula": "Rh3SbTe", "space_group": "Pmc2_1", "property": "band gap", "method": {"name": "HSE06, without phonons or spin–orbit coupling", "program": "dft", "known_error": "In our tests HSE06 closed several narrow gaps, of up to 0.3 eV, and an optical one of 0.75 eV. A zero can also be false where the real crystal has a lower symmetry."}, "notes": ["The calculation keeps the crystal's symmetry, so it could miss a gap that needs orbitals or charges to order, or atoms to pair."], "values": {"band_gap_eV": 0.0, "band_gap_with_spin_orbit_eV": null}, "structure": {"cell": {"a": 4.114, "b": 7.551, "c": 6.259}, "sites": [["Rh", "2a", 0, 0.0687, 0], ["Rh", "2a", 0, 0.3029, 0.4004], ["Rh", "2b", 0.5, 0.1794, 0.6861], ["Sb", "2b", 0.5, 0.1519, 0.2551], ["Te", "2a", 0, 0.3687, 0.7967]], "relaxed_in": "r²SCAN", "starting_structure": "a calculated one from the Alexandria database"}, "ground_state": {"method": "r²SCAN", "program": "dft", "energy_above_hull_meV_per_atom": 33, "band_gap_eV": 0.0, "band_gap_with_spin_orbit_eV": 0.0, "magnetic_order": "none"}, "notes_on_the_results": {"notes": ["HSE06 with spin–orbit coupling wasn't run, since so plain a metal would have no gap with it either."]}, "run_times": {"this_property": ["HSE06 single point with band energies (10 atoms, 108 k-points, bands at 10 k-points): 57 s on 16 vCPUs (AMD EPYC).", "HSE06 single point (10 atoms, 108 k-points): 38 s on 16 vCPUs (AMD EPYC).", "Together these used 25 vCPU-minutes."]}}